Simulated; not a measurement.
{"formula": "Sc2TaFe2", "space_group": "Cmmm", "property": "magnetic ground state among collinear orders", "method": {"name": "r²SCAN", "program": "dft", "known_error": "On metals of V to Ni other than oxides and halides in our tests, it told rightly whether a magnet has a net moment or is an antiferromagnet in 82 of 96, made strong magnets' net moments 14% too large on average, and gave moments to 13 of 22 that have no magnetic order. Its competing phases and elements may have used any of our builds. Put on one zero, their energies agreed within 0.13 meV per atom in nine of ten, but about one magnetic run in fifty ended in another state."}, "notes": ["The moments are spins alone, and a site's is that within a sphere whose radius is about 0.4 of its atom's shortest bond.", "The values with spin–orbit coupling rest on a further run, with no atom moved and the spins started along c. All the others leave it out.", "r²SCAN puts the magnetic metals Cr, Fe and Co too low in energy beside many of their compounds, so one that has been made can seem unstable, most of all where that element is among its competing phases.", "Plain r²SCAN's moments in the antiferromagnetic metals that we tested were about right where the measured ones are large, but 1 to 2 μB too high where those are about 2 μB or less. Plain r²SCAN also gives moments, small or large, to many metals that have no magnetic order."], "caution": "Some of these results are doubtful; see the notes after them.", "values": {"magnetic_order": "antiferromagnetic", "kind_of_order_is_decided_in_this_method": true, "net_moment_μB_per_formula_unit": 0.0, "site_moments_μB": {"Fe": [1.1, -1.1]}, "with_spin_orbit": {"sizes_of_spin_moments_μB": {"Fe": 1.1}}, "without_it_on_the_same_k_points": {"sizes_of_spin_moments_μB": {"Fe": 1.09}}, "list_of_orders": [{"order": "the ground state's order (spins opposed in none of the Fe–Fe pairs at 2.94 Å, all at 3.01 Å, none at 3.07 Å and none at 6.69 Å)", "energy_meV_per_magnetic_atom": -14.5}, {"order": "spins opposed in none of the Fe–Fe pairs at 2.94 Å, all at 3.01 Å, none at 3.07 Å and half at 6.69 Å", "energy_meV_per_magnetic_atom": -3.2}, {"order": "spins opposed in all of the Fe–Fe pairs at 2.94 Å, none at 3.01 Å, none at 3.07 Å and all at 6.69 Å", "energy_meV_per_magnetic_atom": -2.2}, {"order": "parallel spins", "energy_meV_per_magnetic_atom": 0}]}, "structure": {"cell": {"a": 3.071, "b": 18.888, "c": 3.005}, "sites": [["Sc", "4i", 0, 0.1654, 0], ["Ta", "2a", 0, 0, 0], ["Fe", "4j", 0, 0.4221, 0.5]], "relaxed_in": "r²SCAN", "starting_structure": "a calculated one from the Alexandria database"}, "ground_state": {"method": "r²SCAN", "program": "dft", "energy_above_hull_meV_per_atom": 136}, "notes_on_the_results": {"notes": ["By their coarse meshes of k-points, the list's energies can be several meV off.", "In a separate calculation of its elastic constants at 0 K, a strain lowered the structure's energy, so it came out mechanically unstable. These values are for it undistorted.", "Spins are parallel out to 2.94 Å, and opposed in all of the Fe–Fe pairs at 3.01 Å and in none at 3.07 Å. The spins form alternating (001) layers, 3.0 Å apart.", "This is the lowest state found from 25 collinear starts. The list's distances and energies, per Fe, are from rougher runs with fewer k-points, on one structure close to the final one. With the two compared states relaxed and with the full k-points, this state lies 14.0 meV per Fe below parallel spins. The list leaves out further states, from +4.9 up."]}}